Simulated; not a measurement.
{"formula": "Y4MgAu5", "space_group": "P4/mmm", "property": "electric field gradients and quadrupole couplings", "method": {"name": "r²SCAN", "program": "dft", "known_error": "These runs use's own PAW data, which differ from the ground state's."}, "notes": ["The gradients are for atoms at rest. Vzz is the tensor's principal value of largest size. A coupling is the size of eQVzz/h, for the isotope's tabulated quadrupole moment Q (Stone, IAEA, INDC(NDS)-0833, 2021). A site's number counts its element's sites in the structure's order.", "Spin–orbit coupling is left out, which can move the gradients at and beside Au. In our tests it moved some heavy elements' by next to nothing, and Bi's in Bi₂Se₃ by over half."], "caution": "Some of these results are doubtful; see the notes after them.", "structure": {"cell": {"a": 3.537, "c": 17.61}, "sites": [["Y", "2g", 0, 0, 0.1885], ["Y", "2g", 0, 0, 0.3966], ["Mg", "1a", 0, 0, 0], ["Au", "1d", 0.5, 0.5, 0.5], ["Au", "2h", 0.5, 0.5, 0.0883], ["Au", "2h", 0.5, 0.5, 0.2941]], "relaxed_in": "r²SCAN", "starting_structure": "a calculated one from the Alexandria database"}, "values": {"sites": {"Y1": {"Vzz_1e21_V_per_m2": -1.44, "asymmetry": 0.0}, "Y2": {"Vzz_1e21_V_per_m2": -0.7, "asymmetry": 0.0}, "Mg": {"Vzz_1e21_V_per_m2": -0.14, "asymmetry": 0.0, "isotope": "25Mg", "quadrupole_coupling_size_MHz": 0.664, "highest_NQR_line_MHz": 0.199}, "Au1": {"Vzz_1e21_V_per_m2": -1.85, "asymmetry": 0.0, "Vzz_axis": "along c", "isotope": "197Au", "quadrupole_coupling_size_MHz": 24.5, "highest_NQR_line_MHz": 12.3}, "Au2": {"Vzz_1e21_V_per_m2": -7.34, "asymmetry": 0.0, "Vzz_axis": "along c (towards a neighbouring Au)", "isotope": "197Au", "quadrupole_coupling_size_MHz": 97.1, "highest_NQR_line_MHz": 48.6}, "Au3": {"Vzz_1e21_V_per_m2": 2.36, "asymmetry": 0.0, "Vzz_axis": "along c", "isotope": "197Au", "quadrupole_coupling_size_MHz": 31.2, "highest_NQR_line_MHz": 15.6}}}, "ground_state": {"method": "r²SCAN", "program": "dft", "energy_above_hull_meV_per_atom": 54, "magnetic_order": "none"}, "notes_on_the_results": {"notes": ["At Au1, a coarser mesh of k-points changes the gradient by 12%.", "By Löwdin's projections in the DFT code, Au1's d orbitals hold 9.59 electrons, and dxy + dx²−y² − (dxz + dyz)/2 − dz² is +0.01, with z along the axis of Vzz; Au2's d orbitals hold 9.69 electrons, and dxy + dx²−y² − (dxz + dyz)/2 − dz² is 0.00, with z along the axis of Vzz; Au3's d orbitals hold 9.60 electrons, and dxy + dx²−y² − (dxz + dyz)/2 − dz² is 0.00, with z along the axis of Vzz. These counts move charge from anions to cations, so they compare only between sites with like neighbours, and to about 0.03 electron. A positive imbalance makes Vzz more positive, but uneven p orbitals, which aren't counted, often outweigh it.", "The gradient at Au1, Au2 and Au3 is less sure than the known error says. Those of linear gold(I) were 11 to 38% too small, and those of square-planar gold(III) up to 1.9 mm/s off, most of all where the measured one is near zero.", "At Y1, Y2 and Mg, a coarser mesh of k-points may change the gradient by up to a quarter, or by 0.04 × 10²¹ V/m² where it is small."]}, "run_times": {"this_property": ["r²SCAN single point with electric field gradients (10 atoms, 1,734 k-points): 53 s on 4 vCPUs (Intel Xeon).", "r²SCAN single point with electric field gradients on a coarser k-mesh as a check (10 atoms, 900 k-points): 48 s on 4 vCPUs (Intel Xeon).", "r²SCAN single point (10 atoms, 392 k-points): 42 s on 4 vCPUs (Intel Xeon).", "Together these used 9.5 vCPU-minutes."]}}